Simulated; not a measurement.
{"formula": "Pt9GaSn2", "space_group": "P4/mmm", "property": "orbital make-up of the electronic states", "method": {"name": "r²SCAN, with Löwdin's projections of the states", "program": "our DFT code", "known_error": "In our tests on 61 crystals, our DFT code and VASP agreed within 0.05 eV on a centre and 1 point on a share nine times in ten, but another choice of orbitals often changes a share by 10 to 60% of itself, and typically moves a centre by 0.1 eV, or by 0.3 for an early metal's d and 0.7 for a metal's p."}, "notes": ["Our DFT code projects the states on free atoms' orbitals, made orthogonal by Löwdin's method, and our own script averages over energy, so counts and shares are approximate.", "A shell's centre is the mean energy of the middle 80% of its filled states, over all its element's atoms, and its marks are the means around their 10% and 90% points. Its count includes its share of the bonds, so a formally empty shell has one too.", "Energies are from the Fermi level, and states are counted down to −12 eV, or −17 for Ga 4s, Ga 4p, Sn 5s and Sn 5p. A shell may have gaps between its marks, so its centre is a mean and needn't be a level. Weight in a distant band can pull a mark far out, and the centre too.", "Densities of states are of both spins, and are converged to about 5%, except beside narrow peaks and in dips. Those at the Fermi level are averaged over about 0.1 eV, so beside a steep edge they take in its tail.", "The rest of the states lies in shells that aren't named, such as most elements' outer s, or in no orbital, as between the atoms. Most metals' empty p shells aren't projected on, so their neighbours' counts and shares take in part of that weight.", "These states are calculated without spin–orbit coupling, which would split Pt 5d and Sn 5p."], "structure": {"cell": {"a": 3.989, "c": 11.946}, "sites": [["Pt", "1a", 0, 0, 0], ["Pt", "2e", 0, 0.5, 0.5], ["Pt", "2g", 0, 0, 0.3306], ["Pt", "4i", 0, 0.5, 0.1591], ["Ga", "1c", 0.5, 0.5, 0], ["Sn", "2h", 0.5, 0.5, 0.3281]], "relaxed_in": "r²SCAN", "starting_structure": "a calculated one from the Alexandria database"}, "values": {"filled_shells": {"Pt 5d": {"electrons_per_atom": 9.0, "centre_eV": -3.45, "lower_mark_eV": -6.0, "upper_mark_eV": -1.2}, "Ga 4s": {"electrons_per_atom": 1.3, "centre_eV": -6.91, "lower_mark_eV": -9.6, "upper_mark_eV": -0.9}, "Ga 4p": {"electrons_per_atom": 2.1, "centre_eV": -5.06, "lower_mark_eV": -7.9, "upper_mark_eV": -2.0}, "Sn 5s": {"electrons_per_atom": 1.4, "centre_eV": -8.11, "lower_mark_eV": -10.8, "upper_mark_eV": -1.1}, "Sn 5p": {"electrons_per_atom": 2.5, "centre_eV": -5.41, "lower_mark_eV": -7.8, "upper_mark_eV": -2.2}}, "states_at_the_fermi_level_per_eV_per_atom": 0.41, "mean_states_per_eV_per_atom_in_ranges_from_the_fermi_level": {"−1.5 to 0 eV": 0.76, "−0.3 to 0 eV": 0.49, "0 to 0.3 eV": 0.34, "0 to 1.5 eV": 0.37}, "shares_at_the_fermi_level_percent": {"Pt 5d": 98, "Sn 5p": 1, "the rest": 1}, "states_at_the_fermi_level_per_eV_per_atom_of_its_element": {"Pt 5d": 0.53, "Ga 4s": 0.001, "Ga 4p": 0.018, "Sn 5s": 0.0, "Sn 5p": 0.025}}, "ground_state": {"method": "r²SCAN", "program": "our DFT code", "energy_above_hull_meV_per_atom": 0, "magnetic_order": "none"}, "notes_on_the_results": {"notes": ["Within 1.5 eV of the Fermi level the density of states, per eV and atom and averaged over about 0.1 eV, is highest (1.26) at −1.25 eV. Within 1.5 eV of the Fermi level it is lowest (0.11) at +0.45 eV."]}, "run_times": {"this_property": ["Our DFT code, r²SCAN single point with density of states (12 atoms, 243 k-points, 1,734-point k-mesh for the density of states): 20 s on 16 vCPUs (AMD EPYC)."]}}